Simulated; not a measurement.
{"formula": "K2ErBiSe4", "space_group": "P2/m", "property": "electric field gradients and quadrupole couplings", "method": {"name": "r²SCAN+rVV10", "program": "our DFT code", "known_error": "In our tests on 74 crystals, 83 quadrupole couplings of various elements lay typically 10% from the measured ones, and within 25% four times in five, though small ones can be far off."}, "notes": ["The gradients are for atoms at rest. Vzz is the tensor's principal value of largest size. A coupling is the size of eQVzz/h, for the isotope's tabulated quadrupole moment Q (Stone, IAEA, INDC(NDS)-0833, 2021, and for Bi arXiv:2503.19488). A site's number counts its element's sites in the structure's order. The gradients are calculated with harder PAW data than usual, which can change the gradients at elements other than Bi by about a tenth.", "Spin–orbit coupling is left out, which can move the gradients at and beside Bi. In our tests it moved some heavy elements' by next to nothing, and Bi's in Bi₂Se₃ by over half.", "Any hyperfine field from the 4f moments of Er is left out.", "The remaining notes are on the crystal's structure and ground state.", "Er is calculated as trivalent, with its 4f electrons held in the core, so their moment and levels are left out. Its PAW file is pslibrary's, regenerated with an added f projector that was set by agreement with VASP.", "Without spin–orbit coupling, the gap in r²SCAN+rVV10 of a compound of Pb, Bi or Po can be far wider than the real one, as it is in PbTe and Bi₂Te₃.", "With spin–orbit coupling a gap in r²SCAN+rVV10 is usually too narrow, so it needn't be nearer the real one than the gap without.", "The ground state's values with spin–orbit coupling are our DFT code's without it, plus the changes that VASP finds in r²SCAN, since our DFT code can't add it with our PAW files that hold 4f electrons in the core."], "caution": "The crystal's structure or ground state is in some doubt; see the notes after the results.", "values": {"sites": {"K1": {"Vzz_1e21_V_per_m2": -1.37, "asymmetry": 0.01, "isotope": "39K", "quadrupole_coupling_size_MHz": 2.0, "highest_NQR_line_MHz": 0.998}, "K2": {"Vzz_1e21_V_per_m2": -1.28, "asymmetry": 0.17, "isotope": "39K", "quadrupole_coupling_size_MHz": 1.86, "highest_NQR_line_MHz": 0.936}, "Er": {"Vzz_1e21_V_per_m2": null}, "Bi": {"Vzz_1e21_V_per_m2": 4.59, "asymmetry": 0.43, "Vzz_axis": "at 38° to its shortest bond (to Se)", "isotope": "209Bi", "quadrupole_coupling_size_MHz": 46.8, "highest_NQR_line_MHz": 7.69}, "Se1": {"Vzz_1e21_V_per_m2": 11.9, "asymmetry": 0.11}, "Se2": {"Vzz_1e21_V_per_m2": -12.1, "asymmetry": 0.03}}}, "structure": {"cell": {"a": 7.31, "b": 4.189, "c": 7.933, "beta": 107.6}, "sites": [["K", "1a", 0, 0, 0], ["K", "1e", 0.5, 0.5, 0], ["Er", "1f", 0, 0.5, 0.5], ["Bi", "1g", 0.5, 0, 0.5], ["Se", "2m", 0.2275, 0, 0.7074], ["Se", "2n", 0.2534, 0.5, 0.2876]], "relaxed_in": "r²SCAN+rVV10", "starting_structure": "a calculated one from the Alexandria database"}, "ground_state": {"method": "r²SCAN+rVV10", "program": "our DFT code", "energy_above_hull_meV_per_atom": 2, "magnetic_order_without_4f_moments": "none"}, "notes_on_the_results": {"notes": ["In 10²¹ V/m², Vzz comes out as +2.71 (asymmetry 0.01) at Er. That isn't given as a value, since the 4f electrons are frozen as a round shell, which leaves out their own gradient.", "By Löwdin's projections, Bi's p orbital along the axis of Vzz holds 0.72 electrons, and the two across it 0.75 each on average. These counts move charge from anions to cations, so they compare only between sites with like neighbours, and to about 0.03 electron. In our tests an imbalance of under 0.2 electron followed the gradient poorly.", "The remaining notes are on the crystal's structure and ground state.", "The ground state's band edges weren't searched for again with spin–orbit coupling, so its gap with that may be too wide."]}, "run_times": {"this_property": ["Our DFT code, r²SCAN+rVV10 single point with electric field gradients (8 atoms, 168 k-points, 800 eV cutoff): 1.7 min on 4 vCPUs (Intel Xeon).", "Our DFT code, r²SCAN+rVV10 single point (8 atoms, 168 k-points): 48 s on 4 vCPUs (Intel Xeon).", "Together these used 9.9 vCPU-minutes."]}}